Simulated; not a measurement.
{"formula": "RhAl", "space_group": "Pm-3m", "property": "phonon-limited electrical resistivity", "method": {"name": "Harmonic phonons and their coupling to the electrons by linear response in r²SCAN, without spin–orbit coupling, and then the Boltzmann equation, whose result our own script scales to the converged plasma energy", "program": "dft", "known_error": "In our tests it gave 0.35 to 1.6 times the measured resistivities of 37 compounds, and typically 0.85 times."}, "notes": ["The mesh of phonons stands for a supercell 13 Å wide. The electrons' smearing of 0.4 eV, with which the phonons were calculated, can hide a weak charge-density wave.", "The wire is a square one, whose walls scatter every electron diffusely.", "In our tests on 20 superconductors, λ in r²SCAN was typically 1.5 times the value inferred from experiment."], "values": {"resistivity_300K_microohm_cm": 4.2, "resistivity_rise_300K_percent_per_K": 0.39, "resistivity_77K_microohm_cm": 0.48, "resistivity_of_8nm_wire_along_best_of_three_axes_300K_microohm_cm": 36, "current_weighted_mean_free_path_300K_nm": 59, "drude_lifetime_300K_fs": 47, "electronic_thermal_conductivity_by_wiedemann_franz_300K_W_per_m_K": 170, "plasma_energy_eV": 5.0, "root_mean_square_fermi_speed_1e6_m_per_s": 0.76, "states_of_both_spins_at_fermi_level_per_eV_per_atom": 0.22, "electron_phonon_coupling_lambda": 0.12, "transport_electron_phonon_coupling": 0.1, "phonon_energy_below_which_half_of_the_transport_coupling_lies_meV": 20}, "structure": {"cell": {"a": 2.978}, "sites": [["Rh", "1a", 0, 0, 0], ["Al", "1b", 0.5, 0.5, 0.5]], "relaxed_in": "r²SCAN", "starting_structure": "a calculated one from the Materials Project"}, "ground_state": {"method": "r²SCAN", "program": "dft", "energy_above_hull_meV_per_atom": 0, "magnetic_order": "none"}, "notes_on_the_results": {"notes": ["In μΩ cm, the resistivity is 1207 times the transport coupling, λ_tr, over the square of the plasma energy in eV, times 0.91 for how fully 300 K excites the phonons, and times 0.93 for the rest: the current favours the states that scatter least, and the bands change within kT of the Fermi level. The rise with temperature and the value at 77 K are by Ziman's formula, which at 77 K lay 10 to 80% above the full Boltzmann equation in our tests.", "The mean free path isn't scaled to the converged plasma energy, and its convergence with the mesh for the Fermi surface wasn't checked. With an eighth of the points on the mesh for the Fermi surface, the resistivity comes out 4% higher, and the wire's differs by 4%. The full mesh's density of states is within 3% of the converged one. The phonons' own mesh wasn't refined. The phonons were calculated directly at only some of the wavevectors that would double the primitive cell, so an instability there could be missed. They are only interpolated at q = (0.5, 0, 0) and q = (0.5, 0.5, 0) in the reciprocal axes of the cell that is given."]}, "run_times": {"this_property": ["r²SCAN single point (2 atoms, 500 k-points): 1 s on 4 vCPUs (AMD EPYC).", "r²SCAN relaxation, 2 runs (2 atoms): 4 s (8,788 k-points, 2 steps) and 6 s (3,456 k-points, 3 steps) on 4 vCPUs (AMD EPYC).", "r²SCAN DFPT electron–phonon coupling with its ground state, Boltzmann resistivity and Eliashberg equations (2 atoms, 1,458 k-points, 54-point q-mesh, 27,648-point fine k- and q-mesh): 1.8 min on 16 vCPUs (AMD EPYC).", "Together these used 29 vCPU-minutes."]}}